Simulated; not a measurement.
{"formula": "Cu6SnWSe8", "space_group": "F-43m", "property": "point defect", "of": {"defect": "Se vacancy", "site": ["Se", "16e", 0.3816, 0.3816, 0.3816]}, "method": {"name": "DD-RSH-CAM supercell at one k-point, with the atoms held where r²SCAN left them after a search in PBEsol, and corrected for its size", "program": "VASP 6.6.1, with our DFT code for the band gap and the permittivities, and pydefect 0.10.1 for the correction", "known_error": "Seven anion vacancies' levels were 0.2 eV from measured ones on average."}, "notes": ["Those differ slightly, which adds to the error of any difference between the runs, and can by itself fail a check.", "The remaining notes are on the crystal's structure and ground state.", "r²SCAN puts Cu's and Ag's filled d levels too high, so such a compound's gap is typically 0.6 to 1.1 eV too narrow, and can close."], "caution": "Some of these results are doubtful; see the notes after them.", "structure": {"cell": {"a": 11.293}, "sites": [["Cu", "24f", 0.2468, 0, 0], ["Sn", "4c", 0.25, 0.25, 0.25], ["W", "4a", 0, 0, 0], ["Se", "16e", 0.3816, 0.3816, 0.3816], ["Se", "16e", 0.8775, 0.8775, 0.8775]], "relaxed_in": "r²SCAN", "starting_structure": "a calculated one from the Open Quantum Materials Database"}, "values": {"host_band_gap_eV": 1.45, "stable_charges": null, "transition_levels": [{"charges": "+2/0", "above_valence_band_eV": null, "below_conduction_band_eV": null}]}, "ground_state": {"method": "r²SCAN", "program": "our DFT code", "energy_above_hull_meV_per_atom": 0, "magnetic_order": "none"}, "notes_on_the_results": {"notes": ["Charges from +2 to 0 were calculated, in a supercell of 64 atoms whose images lie 11.3 Å apart. There, at one mean-value k-point, away from Γ, VASP relaxed eight defect structures with PBEsol, and then, with r²SCAN, the best at each charge that the defect held. A relaxation stops, often at its first step in the second functional, once it is predicted to gain under 4 meV more in the first or 8 meV in the second, and that gain is counted. One that runs out of steps may have up to 50 meV left. The size correction (after Kumagai and Oba) uses a static permittivity of 9.5, from our DFT code's perturbation theory with r²SCAN. That functional gives this crystal a direct gap of only 0.38 eV, so the permittivity is a rough one, from a coarse k-mesh that avoids the points of high symmetry. Of two sites it is on the one that is lowest at a charge of +2, by 1.61 eV in PBEsol. Its other charges were started only there, and on another site its levels may differ.", "VASP then ran DD-RSH-CAM on two of the defect's structures and on the perfect cell, with the atoms held. Those are the states that were stable in r²SCAN or might become so, and the hybrid hasn't tested any other charge. The valence-band top is the perfect cell's highest level, moved by r²SCAN's step from its k-point to the true top, and the gap of 1.5 eV is DD-RSH-CAM's by our DFT code. These values leave out spin–orbit coupling, which narrows the ground state's gap by 0.03 eV. DD-RSH-CAM's share of exact exchange falls from 100% at short range to 11% at long range, which is the inverse of the crystal's electronic permittivity, and is half way between at 0.4 Å. Where a band edge is made of d levels whose shell isn't full, DD-RSH-CAM's gap can be far too wide: by 1 to 3 eV in the monoxides from MnO to NiO (Liu et al., 2020, J. Phys.: Condens. Matter 32, 015502). In our tests it is 0.7 eV too wide in TiO₂, whose shell is empty, and in LiCoO₂, whose cobalt has no moment, it is 6.5 eV where HSE06 gives 4.2. In our tests DD-RSH-CAM gives Cu₂O its measured gap, but makes those of CuCl, CuBr and CuI 0.5 to 0.8 eV too wide.", "A carrier is widely spread in the hybrid. In so small a cell its exchange with itself and the size correction then make its level too deep, so that isn't settled.", "As the Fermi level rises through the gap, the defect's charge seems to go from +2 to 0. (+2/0) isn't settled, and came out 0.28 eV above the valence-band top and 1.17 eV below the conduction-band bottom. It takes more than one electron at once, and there the charge +1 lies at most 0.28 eV higher (which is what a free hole adds to the charge of 0), so the size of any negative U isn't known. No negative state was found to be stable in the gap.", "Counting from the valence-band top, the study from r²SCAN's energies, in HSE06's gap of 1.1 eV, has no level in the gap.", "At a charge of +2, its 3 nearest Cu (at first 2.43 Å away) move about 0.6 Å outwards, and its nearest Sn (at first 2.57 Å away) moves about 0.05 Å outwards. At a charge of 0, its 3 nearest Cu (at first 2.43 Å away) move about 0.5 Å outwards, and its nearest Sn (at first 2.57 Å away) moves about 0.6 Å inwards.", "At a charge of +2, DD-RSH-CAM leaves a force of 1.2 eV/Å, net of any in the perfect cell, on an atom, so that state might gain up to some tenths of an eV by relaxing. At a charge of +2 a carrier has a wide orbital, which in so small a cell gains up to 0.18 eV too much by exchange with itself, so it may be bound that much less.", "No run was made at a negative charge, since the search stops where PBEsol shows no level of the defect's own for more electrons, so such a state isn't ruled out. That near the valence-band top, and at so high a charge, (+2/0) may not lie in the gap at all, given the error of the correction for the cell's size.", "The remaining notes are on the crystal's structure and ground state.", "The ground state's band edges weren't searched for again with spin–orbit coupling, so its gap with that may be too wide."]}, "run_times": {"this_property": ["Our DFT code, r²SCAN DFPT permittivity and Born charges with their ground state (16 atoms, 5×5×5 k-mesh, further k-points of its own for the field's response): 83 s on 16 vCPUs (AMD EPYC).", "Our DFT code, RPA@r²SCAN dielectric matrix at one q-point with its ground state (16 atoms, 1 k-point, 1,502 empty bands, 150 eV screening cutoff): 34 s on 16 vCPUs (AMD EPYC).", "Our DFT code, DD-RSH-CAM single point (16 atoms, 4×4×4 k-mesh): 2.2 min on 16 vCPUs (AMD EPYC).", "Our DFT code, r²SCAN single point (16 atoms, 3×3×3 k-mesh): 7 s on 4 vCPUs (AMD EPYC).", "Our DFT code, HSE06 single point (16 atoms, 4×4×4 k-mesh): 77 s on 16 vCPUs (AMD EPYC).", "Our DFT code, r²SCAN single point with band energies (16 atoms, 4×4×4 k-mesh, bands at 4 k-points): 15 s on 4 vCPUs (AMD EPYC).", "Our DFT code, r²SCAN DFPT permittivity and Born charges with their ground state (16 atoms, 3×3×3 k-mesh): 2.1 min on 16 vCPUs (AMD EPYC).", "Our DFT code, r²SCAN DFPT Γ-point phonons with their ground state (16 atoms, 3×3×3 k-mesh): 19 min on 16 vCPUs (AMD EPYC).", "pydefect, finite-size charge corrections, 7 runs: 2 s each on 4 vCPUs, summing to 14 s.", "Its runs, timed or not, include those on the perfect crystal, and the semilocal search for the defect's structures."]}}